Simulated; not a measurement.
{"formula": "GaAlO3", "space_group": "R32", "property": "point defect", "of": {"defect": "Pm on Ga's site"}, "method": {"name": "r²SCAN supercell at one k-point, searched from several starting structures in PBEsol, corrected for its size, and set against HSE06's band edges, with the energies of the states that are stable or nearly so from a larger supercell of 190 atoms, with the 4f electrons of Pm held in the core, as many as Pm³⁺ has", "program": "VASP 6.6.1, with our DFT code for the band edges and the permittivity, and pydefect 0.10.1 for the correction", "known_error": "This sort of defect wasn't checked systematically, but donors' levels deeper than 0.1 eV were 0.4 eV from measured ones on average, and anion vacancies' 0.6 eV; any level at which the 4f shell of Pm gains or loses an electron is missing, and so is any charge that needs one, and localised holes were up to 0.8 eV too deep; formation energies were 0.5 eV off for Schottky and Frenkel pairs, nearly all in halides, and a like calculation of neutral oxygen vacancies was 0.8 eV off; those tests had no larger supercell."}, "notes": ["Charges from +4 to −2 were calculated, in a supercell of 80 atoms whose images lie 9.8 Å apart. There, at one mean-value k-point, away from Γ, VASP relaxed 41 defect structures with PBEsol, and then, with r²SCAN, the best at each charge that the defect held. A relaxation stops, often at its first step in the second functional, once it is predicted to gain under 4 meV more in the first or 8 meV in the second, and that gain is counted. One that runs out of steps may have up to 50 meV left. The size correction (after Kumagai and Oba) uses a static permittivity of 10.7 to 14.9 by axis.", "The 4f electrons of Pm are held in the core, so any band edge, level or trapping that they would bring is left out.", "O₂ is taken as no richer than at 1000 K and 1 bar, and all else is at 0 K.", "An electron that might trap itself beside it wasn't sought. Only the nearest neighbours are listed, so longer bonds may be left out. HSE06 often makes so wide a gap too narrow, by a few tenths of an eV or, in the widest, by over 2 eV, so levels may lie further from one edge or both than is given, and one just inside the true gap may be missed. The edges' error also passes into the formation energies of charged states, and of those with a shallow or localised carrier.", "The remaining notes are on the crystal's structure and ground state.", "The gap in r²SCAN is typically 20 to 30% too narrow, by our tests."], "caution": "Some of these results are doubtful; see the notes after them.", "values": {"host_band_gap_eV": 6.02, "stable_charges": [1, 0], "further_charges_may_be_stable": true, "transition_levels": [{"charges": "+1/0", "above_valence_band_eV": 1.09, "below_conduction_band_eV": 4.93, "kind": "hole localised at the defect"}], "formation_energy_with_fermi_level_at_valence_band_top_eV": {"+2": 2.42, "+1": 1.85, "0": 2.94}, "formation_energy_with_fermi_level_in_mid_gap_eV": 2.94, "growth_for_these_energies": {"favours_the_defect": "most", "chemical_potentials_from_elements_at_0_K_eV": {"Pm": -8.1, "Ga": -3.57}, "in_equilibrium_with": ["the phases into which the crystal would decompose, in its place", "solid Al₂O₃ from the Materials Project", "solid Pm₃Ga₅O₁₂ from OQMD"]}, "unpaired_electrons_outside_4f_shells": {"+1": 1, "0": 0}, "capture_of_a_carrier": {"charge_before": 1, "captures": "electron", "zero_phonon_line_eV": 4.93, "relaxation_energy_eV": 1.41, "mean_phonon_energy_meV": 80, "huang_rhys_factor": 17.5, "classical_barrier_to_nonradiative_capture_eV": 2.21, "emission_peak_if_radiative_eV": 3.53, "emission_width_at_300_K_eV": 0.83}}, "structure": {"cell": {"a": 4.876, "c": 13.212}, "sites": [["Ga", "6c", 0, 0, 0.1043], ["Al", "6c", 0, 0, 0.3971], ["O", "9d", 0.3165, 0, 0], ["O", "9e", 0.7055, 0, 0.5]], "relaxed_in": "r²SCAN", "starting_structure": "an ordered model of a disordered alloy, made by putting other elements into a structure from the Materials Project or the Crystallography Open Database and relaxing it with the learned potential PET-OMat"}, "ground_state": {"method": "r²SCAN", "program": "our DFT code", "energy_above_hull_meV_per_atom": 20, "magnetic_order": "none"}, "notes_on_the_results": {"notes": ["Aligned by the mean electrostatic potential, HSE06's valence-band top lies 0.85 eV below r²SCAN's, and its conduction-band bottom 0.22 eV above r²SCAN's, whose gap is 4.96 eV with the supercell's settings. Unless it is said below, a deep level stays put while those edges move, so its depth changes by that edge's shift.", "With r²SCAN, VASP also relaxed the states that are stable or nearly so in a larger supercell, of 190 atoms whose images lie 13.0 Å apart, and corrected them likewise. That changed their energies by +0.18 eV at +1 with the hole trapped and −0.11 eV at 0. The results include those changes, while the structures, the relaxation that follows a capture and any other state's energy are the first cell's. Counting from the valence-band top, the first cell alone gave (+1/0) at 1.38 eV. A still larger cell might move (+1/0) and the formation energy by up to as much again, either way.", "At the level (+1/0) the hole is localised on a pair of O that were 2.29 Å apart. Its energy is taken from the orbital that it empties, in the distorted cell with that orbital filled, since r²SCAN would spread it out, and moves with the valence-band top from r²SCAN to HSE06.", "At a charge of 0, it has 6 O at 2.12 to 2.45 Å, where Ga had 6 O at 1.91 to 2.07 Å, and lies 0.4 Å off the site. At a charge of +1 the defect has the localised hole. It is shared by two O, which close from 2.29 to 2.09 Å and hold 44% and 31% of its orbital.", "At a charge of +2 it or the atoms near it can rearrange, but the best such structure that was found misses being stable by 0.57 eV where it comes nearest: it has 5 O at 2.11 to 2.45 Å, where Ga had 6 O at 1.91 to 2.07 Å (of which 1 O is now 2.60 Å away), and lies 0.6 Å off the site, and one O atom has moved 1.1 Å off its site.", "These energies put the crystal 20 meV per atom above its competing phases of other formulas, which is within the functional's error, so it is taken as level with them, which narrows the chemical potentials' range or fixes them.", "At a charge of +1 the defect can capture an electron from the conduction-band bottom, which frees 4.93 eV. The atoms then move, by 2.0 amu^½ Å in mass-weighted distance, and give 1.41 eV to phonons, so the emission peaks at 3.53 eV. Of that relaxation, 0.43 eV is the correction for the cell's size, mostly for the ions' polarisation beyond it. The motion and its forces are only those within the cell. By the forces that set off that motion, the phonons' mean energy is 80 meV, and so the Huang–Rhys factor is 17. That makes the band 0.79 eV wide at half its height in the cold, and 0.83 eV at 300 K. The two states' parabolas cross 2.2 eV up, which is the classical barrier to capture without light. Any error in HSE06's gap passes into these energies. Stiff modes rule the phonons' mean energy, so the Huang–Rhys factor is a lower bound. This isn't the light of a transition within Pm's own d or f shells, which wasn't calculated. In our tests in GaN, this method's emission peaks were 0.15 to 0.9 eV too low.", "These further numbers aren't settled. A state at a charge of +3 isn't counted, since this method can't put a further, loosely held hole on the same footing as the trapped first one. If it is counted, then by r²SCAN's own states, at +4, +3, +2, +1 and 0, without the trapped one, (+3/0) lies 0.32 eV above the valence-band top.", "By this method a hole also traps itself in the perfect crystal, by 0.76 eV, so no more than the rest of its depth binds it to the defect.", "With the Fermi level at the valence-band top, the formation energy is 3.88 eV at a charge of +4. By these runs that charge is never stable, and in a larger cell the defect may not keep it."]}, "run_times": {"this_property": ["Our DFT code, r²SCAN single point (10 atoms, 100 k-points): 5 s on 4 vCPUs (AMD EPYC).", "Our DFT code, HSE06 single point with band energies (10 atoms, 4×4×4 k-mesh, bands at 3 k-points): 18 s on 16 vCPUs (AMD EPYC).", "Our DFT code, r²SCAN single point with band energies (10 atoms, 6×6×6 k-mesh, bands at 4 k-points): 8 s on 4 vCPUs (AMD EPYC).", "Our DFT code, r²SCAN DFPT Γ-point phonons, permittivity and Born charges with their ground state (10 atoms, 100 k-points, further k-points of its own for the field's response): 11 s on 16 vCPUs (AMD EPYC).", "pydefect, finite-size charge corrections, 49 runs: 2 to 4 s each on 4 vCPUs (AMD EPYC), summing to 2.2 min.", "Its runs, timed or not, include those on the perfect crystal, and any on an element, but not those behind its hull of competing phases."]}}